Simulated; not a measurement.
{"formula": "YNbO2(SeO3)2", "space_group": "Cmce", "property": "spin–orbit splittings at the band edges", "method": {"name": "r²SCAN with spin–orbit coupling", "program": "dft", "known_error": "In our tests on 11 semiconductors with no atom heavier than tellurium, r²SCAN's split-off energies were typically 5% under the measured ones (in Carrier and Wei, arXiv:cond-mat/0403409), while its gaps are usually too narrow, and its spin splittings have had only one test against measurement (Sakano et al., arXiv:1205.3005)."}, "notes": ["The bands, and so the gap, were made self-consistent with spin–orbit coupling, with no atom moved.", "The crystal has an inversion, which with time reversal keeps every level twofold, so no band's spins are split.", "Coordinates of k are in the reciprocal axes of the conventional cell.", "The remaining notes are on the crystal's structure and ground state.", "The gap in r²SCAN is typically 20 to 30% too narrow, by our tests."], "values": {"r²SCAN_gap_without_the_coupling_eV": 2.79, "r²SCAN_gap_with_the_coupling_eV": 2.78, "valence_top_at": "Γ", "conduction_bottom_at": "zone-boundary point k = (0, 1, 0)", "valence_spin_splitting_meV": 0, "valence_spin_splitting_coefficient_α_eV_Å": 0, "conduction_spin_splitting_meV": 0, "conduction_spin_splitting_coefficient_α_eV_Å": 0}, "structure": {"cell": {"a": 7.582, "b": 7.964, "c": 21.573}, "sites": [["Y", "8d", 0.246, 0, 0], ["Nb", "8e", 0.25, -0.0016, 0.25], ["Se", "8f", 0, 0.147, 0.1326], ["Se", "8f", 0, 0.1851, 0.4026], ["O", "8e", 0.25, 0.2729, 0.25], ["O", "8f", 0, 0.0138, 0.5655], ["O", "8f", 0, 0.0241, 0.2713], ["O", "8f", 0, 0.0753, 0.0581], ["O", "16g", 0.1759, 0.0295, 0.1581], ["O", "16g", 0.1753, 0.2469, 0.9459]], "relaxed_in": "r²SCAN", "starting_structure": "a calculated one from the Materials Cloud three-dimensional crystals database, as copied in the data set Massive Atomic Diversity"}, "ground_state": {"method": "r²SCAN", "program": "dft", "energy_above_hull_meV_per_atom": 0, "magnetic_order": "none"}, "notes_on_the_results": {"notes": ["Without the coupling, neither edge is a threefold level that lies clear of the other bands, so no split-off energy is given."]}, "run_times": {"this_property": ["r²SCAN+SOC single point with band energies (48 atoms, 18 k-points, with a search for the band edges over many further k-points): 69 s on 16 vCPUs (AMD EPYC)."]}}